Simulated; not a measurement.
{"formula": "HfZrB4", "space_group": "Immm", "property": "relaxed structure and formation energy", "method": {"name": "r²SCAN", "program": "dft", "known_error": "On alloys and other crystals with few anions or none in our tests, it missed measured formation enthalpies by 0.05 eV per atom and volumes by 1.5% on average. Its competing phases and elements may have used any of our builds. Put on one zero, their energies agreed within 0.13 meV per atom in nine of ten, but about one magnetic run in fifty ended in another state."}, "notes": ["A learned potential took the relaxation's first steps, and DFT finished it. No distortion of lower symmetry was looked for, except any that an order of spins or orbitals brings, so the crystal may be unstable against one.", "The values with spin–orbit coupling rest on a further run, with no atom moved. All the others leave it out.", "The hull is built from a list of measured and predicted phases of these elements, in the same method. Most of those were relaxed by a learned potential and then loosely by DFT, which in a few left the potential's cell as it was.", "In our tests the cohesive energies of 22 transition metals missed by 0.4 eV per atom on average, and a compound carries its elements' errors in proportion.", "The states at the Fermi level are averaged over about 0.1 eV.", "The formation energy is relative to hcp Hf, ω-Zr (lower in r²SCAN than its usual form) and α-rhombohedral B."], "caution": "Some of these results are doubtful; see the notes after them.", "structure": {"cell": {"a": 3.152, "b": 5.46, "c": 7.03}, "sites": [["Hf", "2a", 0, 0, 0], ["Zr", "2c", 0.5, 0.5, 0], ["B", "8l", 0, 0.3334, 0.2506]], "relaxed_in": "r²SCAN", "before_relaxation": {"source": "a calculated one from the Alexandria database", "space_group": "Immm", "cell": {"a": 3.161, "b": 5.474, "c": 7.044}, "sites": [["Hf", "2a", 0, 0, 0], ["Zr", "2c", 0.5, 0.5, 0], ["B", "8l", 0, 0.3336, 0.2507]]}}, "values": {"formation_energy_eV_per_atom": -1.065, "energy_above_hull_meV_per_atom": 1, "cohesive_energy_eV_per_atom": 7.2, "band_gap_eV": 0.0, "states_at_fermi_level_per_eV_per_atom": 0.09, "unenhanced_sommerfeld_coefficient_mJ_per_K2_per_mol_of_atoms": 0.22, "density_g_per_cm3": 8.59, "volume_Å3_per_atom": 10.08, "magnetic_order": "none", "formation_energy_with_spin_orbit_eV_per_atom": -1.065, "band_gap_with_spin_orbit_eV": 0.0, "states_at_fermi_level_with_spin_orbit_per_eV_per_atom": 0.09, "dimensions_of_bonding": 3, "is_polar": false, "nearest_neighbours_Å": {"B–B": 1.82, "Hf–B": 2.53, "Zr–B": 2.53}, "neighbours": {"Hf": "12 B at 2.53 Å, 6 Zr (4 at 3.15 and 2 at 3.52 Å) and 2 Hf at 3.15 Å", "Zr": "12 B at 2.53 Å, 6 Hf (4 at 3.15 and 2 at 3.52 Å) and 2 Zr at 3.15 Å", "B": "3 B at 1.82 Å, 3 Hf at 2.53 Å and 3 Zr at 2.53 Å"}, "lowest_mixture_of_other_formulas": [{"formula": "HfB2", "space_group": "P6/mmm", "share_of_atoms": 0.5, "formation_energy_eV_per_atom": -1.07, "structure_is_from": "the Materials Project"}, {"formula": "ZrB2", "space_group": "P6/mmm", "share_of_atoms": 0.5, "formation_energy_eV_per_atom": -1.063, "structure_is_from": "the Materials Project"}], "energy_above_that_mixture_meV_per_atom": 1}, "notes_on_the_results": {"notes": ["Another structure of this formula, one from OQMD in space group P6/mmm, lies 3 meV per atom below the crystal, which counts as a tie, and has nearly the same volume.", "No lower state came from starting with parallel spins.", "Its electrons could fill whole bands, but these overlap the next by at least 1.23 eV."]}, "run_times": {"relaxation_and_ground_state": ["The learned potential PET-MAD, first guess at the structure, which DFT may not use (6 atoms): 11 s on 4 vCPUs (Intel Xeon).", "r²SCAN single point, 5 runs (6 atoms): from 7 s (540 k-points, light settings) to 14 s (1,536 k-points) on 4 vCPUs (Intel Xeon), summing to 49 s.", "r²SCAN relaxation (6 atoms, 720 k-points, 6 steps): 16 s on 4 vCPUs (Intel Xeon).", "r²SCAN relaxation (6 atoms, 1,536 k-points, 4 steps): 5 s on 16 vCPUs (AMD EPYC).", "r²SCAN single point with band energies (6 atoms, 800 k-points, bands at 573 k-points): 4 s on 16 vCPUs (AMD EPYC).", "r²SCAN single point with density of states (6 atoms, 360 k-points, 2,880-point k-mesh for the density of states): 13 s on 4 vCPUs (Intel Xeon).", "r²SCAN+SOC single point with density of states (6 atoms, 360 k-points, 2,880-point k-mesh for the density of states): 14 s on 16 vCPUs (Intel Xeon).", "Together these used 12 vCPU-minutes."]}}